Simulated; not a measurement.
{"formula": "ReF7", "space_group": "P-1", "property": "orbital make-up of the electronic states", "method": {"name": "r²SCAN+rVV10, with Löwdin's projections of the states", "program": "our DFT code", "known_error": "In our tests on 61 crystals, our DFT code and VASP agreed within 0.05 eV on a centre and 1 point on a share nine times in ten, but another choice of orbitals often changes a share by 10 to 60% of itself, and typically moves a centre by 0.1 eV, or by 0.3 for an early metal's d and 0.7 for a metal's p."}, "notes": ["Our DFT code projects the states on free atoms' orbitals, made orthogonal by Löwdin's method, and our own script averages over energy, so counts and shares are approximate.", "A shell's centre is the mean energy of the middle 80% of its filled states, over all its element's atoms, and its marks are the means around their 10% and 90% points. Its count includes its share of the bonds, so a formally empty shell has one too.", "What a shell has below the lowest energy that is counted, as in the 2s bands of N, O and F, is left out, so its count can be short.", "Energies are from the valence-band top, and states are counted down to −12 eV. A shell may have gaps between its marks, so its centre is a mean and needn't be a level. Weight in a distant band can pull a mark far out, and the centre too.", "The shares of the highest filled and the lowest empty state are means over any states that are degenerate with them. Those within 0.3 eV can differ, since a flatter band nearby can outweigh that state.", "The rest of the states lies in shells that aren't named, such as most elements' outer s, or in no orbital, as between the atoms. Most metals' empty p shells aren't projected on, so their neighbours' counts and shares take in part of that weight.", "These states are calculated without spin–orbit coupling, which would split Re 5d.", "The remaining notes are on the crystal's structure and ground state.", "In a crystal of molecules, the gap in r²SCAN+rVV10 was typically 35 to 45% narrower than by G₀W₀ in our tests."], "caution": "The crystal's structure or ground state is in some doubt; see the notes after the results.", "structure": {"cell": {"a": 4.842, "b": 5.15, "c": 8.811, "alpha": 85.36, "beta": 98.5, "gamma": 111.75}, "sites": [["Re", "2i", 0.1367, 0.3498, 0.2457], ["F", "2i", 0.0286, 0.7467, 0.5709], ["F", "2i", 0.1195, 0.4518, 0.765], ["F", "2i", 0.2167, 0.9287, 0.8208], ["F", "2i", 0.2677, 0.6315, 0.099], ["F", "2i", 0.3372, 0.1353, 0.3508], ["F", "2i", 0.2481, 0.1931, 0.0947], ["F", "2i", 0.4222, 0.6242, 0.3633]], "relaxed_in": "r²SCAN+rVV10", "starting_structure": "a calculated one from the Materials Project"}, "values": {"filled_shells": {"Re 5d": {"electrons_per_atom": 3.4, "centre_eV": -5.33, "lower_mark_eV": -5.8, "upper_mark_eV": -4.8}, "F 2p": {"electrons_per_atom": 5.4, "centre_eV": -2.29, "lower_mark_eV": -5.3, "upper_mark_eV": -0.5}}, "shares_within_0.3_eV_of_the_valence_band_top_percent": {"F 2p": 100}, "shares_within_0.3_eV_of_the_conduction_band_bottom_percent": {"Re 5d": 57, "F 2p": 40, "the rest": 3}, "shares_of_the_highest_filled_state_percent": {"F 2p": 100}, "shares_of_the_lowest_empty_state_percent": {"Re 5d": 58, "F 2p": 39, "the rest": 4}}, "ground_state": {"method": "r²SCAN+rVV10", "program": "our DFT code", "energy_above_hull_meV_per_atom": 0, "magnetic_order": "none"}, "notes_on_the_results": {"notes": ["The remaining notes are on the crystal's structure and ground state.", "The crystal's relaxation moved far from the starting structure."]}, "run_times": {"this_property": ["Our DFT code, r²SCAN+rVV10 single point with density of states (16 atoms, 108 k-points, 1,092-point k-mesh for the density of states): 34 s on 16 vCPUs (Intel Xeon)."]}}